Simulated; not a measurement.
{"film": "amorphous In–Ga–Zn oxide (In:Ga:Zn = 1:3:2)", "defect": "one added H", "method": "Plane-wave PAW DFT in VASP 6.6.1, with the potentials In_d, Ga_d_GW, Zn, O and H, at 450 eV, in a periodic amorphous cell of about 72 metal atoms, made self-consistent at the one k-point (¼, ¼, ¼). Each run begins with a rough one in PBEsol, which in a charged cell gives a BRMIX warning, as it starts from neutral atoms. Every run is a single point at a structure that r²SCAN relaxed in our DFT code, in a cell that a learned potential had quenched. A defect's structure is a minimum from a search about one site. It needn't be the lowest there, nor its charge the stable one. The cell has one defect for about 100 O, and a uniform background cancels any charge. Its O are matched to the perfect film's by the least movement, which also names any vacant site, and a distance from the defect is from the nearest of that site and its H. r²SCAN and LAK are meta-GGAs, and HSE06 is a screened hybrid. A quadrupole coupling, as NMR sees it, is C_Q = eQV_zz/h, where V_zz is the largest principal value in size of the electric field gradient at the nucleus, with the atoms at rest and no spin. η is that tensor's asymmetry, from 0 to 1, and near 1 the sign of C_Q means little. Q is 2.85783 for ²H, −25.58 for ¹⁷O, 772 for ¹¹⁵In, 107 for ⁷¹Ga and 122 for ⁶⁷Zn, in mb (Pyykkö, Mol. Phys. 116, 1328, 2018), the last good to 8%. The cores are frozen, so their polarisation is left out. The atoms described are any H, any hydroxyl's O, the nearest metal to any H on metal and, where electrons are trapped, the nearby metal or pair of metals whose spheres gain most s electrons in r²SCAN. Beside an H, those must also match the metals that hold the electrons in our DFT code. If that leaves no O or no metal, the most changed one is added, which is that within 4 Å whose 1s level the defect moves most, up or down. In, Ga and Zn count as bonded to O within 2.65, 2.35 and 2.5 Å, and to H within 2.45, 2.2 and 2.25, and H to O within 1.3.", "film's_making": "The film is modelled by 8 cubic, periodic and stoichiometric cells of 168 atoms, with no surface and no hydrogen of their own. A learned potential cooled each from a melt, at 10 K/ps from 1,900 to 700 K, at no pressure. r²SCAN relaxed the cells to zero pressure, though a cube keeps a shear stress of about 1 GPa, and aged them: it put a vacancy (neutral, and +2) or a proton at each O, or a hydride beside each metal atom, relaxed, undid that and relaxed again, and kept any form that was over 0.04 eV lower with no O–O or metal–metal bond. A wider search can still find lower ones. A sputtered or ALD film isn't made so, and its structure may differ.", "known_errors": "Against PySCF's r²SCAN with all electrons in 11 small molecules, the gradients at In, Ga and Zn were on average 10 to 12% too small with the usual potentials, and 2 to 4% with semicore ones, which free the next s and p shells. With either they were about 4% too small at O, and 3% too large at H. In four cells of amorphous InGaZnO₄, semicore potentials raised In's by 10%, Ga's by 9% and Zn's by 4%. No value here is corrected for that. In five defects' cells with the usual potentials, a cutoff of 600 eV or four k-points moved an element's in r²SCAN by under 1% on average. No larger cell was tried, and no second code has repeated a film.", "lab_check": "Against seven measured couplings of Zn, Ga and O in crystalline oxides and hydroxides, r²SCAN's median miss was 20%, which misses our bar of 15%, LAK's 20% and HSE06's 18%. r²SCAN's were 20 to 26% too small at three Ga, 43% at the one Zn, and up to 17% too large at three O. With semicore potentials, which we tried afterwards, its median miss was 18%. We found none at In or H, or in a film.", "series": "Quadrupole couplings: added H atoms in amorphous In–Ga–Zn oxide (In:Ga:Zn = 1:3:2)", "cell": {"name": "cell 4, site 130", "atoms_with_no_defect": "In12 Ga36 Zn24 O96", "side_Å": 12.92, "film's_density_g/cm³": 5.48}, "charge": "−1", "hydrogen_is": "a hydroxyl", "atoms_within_4_Å_of_the_defect_or_described_below,_by_their_numbers_in_this_cell,_xyz_in_Å": "H 168: 0.00 0.00 0.00; O 105: -0.96 -0.05 -0.13; Ga 41: -1.64 -1.04 1.40; Zn 68: -1.69 1.53 -1.12; O 148: 2.77 -0.07 0.50; O 124: -0.88 0.07 2.69; O 97: -0.57 -2.56 1.11; In 9: -1.18 -0.83 -2.69; O 141: 1.87 -2.36 -0.75; Ga 28: 1.15 -3.12 0.74; O 130: 0.82 0.21 -3.33; O 100: -0.44 2.71 -2.11; O 154: -2.64 2.33 0.47; Zn 66: -2.15 1.68 2.44; O 114: -2.29 -2.42 -1.52; Ga 26: 2.86 -0.74 2.17; Ga 22: 3.38 -1.21 -0.98; O 87: 1.93 -2.33 2.25; O 136: 2.20 2.76 -1.37; Zn 70: 1.41 1.96 -2.94; O 88: -3.34 0.09 1.83; In 7: 3.46 1.83 -0.02", "about_this_form": ["In r²SCAN this form's highest filled level lies over the conduction edge or within 0.3 eV of it, so in a larger cell the band may take its electrons.", "Its H is bonded as at charge +1, and metals nearby trap the two further electrons. Except in Ga-rich films with no In, such forms nearly always lie over their site's form at +1 in HSE06, even with the Fermi level at the conduction edge."], "nuclei": [{"nucleus": "²H of atom 168", "is": "a hydroxyl's H", "neighbours_(and_how_many_O_each_metal_has)": "nearest O at 0.969 and 2.81 Å; its O has Ga at 1.94 Å (5 O), Zn at 2.00 Å (4 O)", "C_Q_MHz": {"r²SCAN": 0.294, "LAK": 0.295, "HSE06": 0.296}, "η": {"r²SCAN": 0.08, "LAK": 0.09, "HSE06": 0.08}}, {"nucleus": "¹⁷O of atom 105", "is": "a hydroxyl's O", "neighbours_(and_how_many_O_each_metal_has)": "Ga at 1.94 Å (5 O), Zn at 2.00 Å (4 O); H at 0.969 Å", "from_the_defect_Å": 0.97, "in_the_perfect_film": "Ga at 1.85 Å (5 O), Zn at 1.87 Å (4 O), In at 2.08 Å (6 O)", "moved_from_there_Å": 0.35, "in_the_perfect_film_in_r²SCAN": {"C_Q_MHz": 5.12, "η": 0.43}, "C_Q_MHz": {"r²SCAN": 7.06, "LAK": -7.31, "HSE06": 7.16}, "η": {"r²SCAN": 1.0, "LAK": 0.9, "HSE06": 0.98}}, {"nucleus": "¹¹⁵In of atom 9", "is": "a metal with a share of the trapped electrons", "neighbours": "O at 2.20, 2.27 and 2.35 Å; nearest metal Zn at 2.88 Å", "from_the_defect_Å": 3.05, "in_the_perfect_film": "O at 2.08, 2.16, 2.20, 2.20, 2.28 and 2.28 Å; nearest metal Ga at 2.99 Å", "moved_from_there_Å": 1.69, "s_electrons_gained_in_r²SCAN": 0.32, "in_the_perfect_film_in_r²SCAN": {"C_Q_MHz": -221, "η": 0.61}, "C_Q_MHz": {"r²SCAN": 314, "LAK": 313, "HSE06": 329}, "η": {"r²SCAN": 0.5, "LAK": 0.56, "HSE06": 0.53}}], "other_atoms_within_4_Å": {"columns": "the atom (and its neighbours), its distance from the defect in Å, C_Q in MHz in the perfect film in r²SCAN, the same here in r²SCAN, LAK and HSE06, and η here in r²SCAN", "rows": ["Ga 41 (5 O) 2.39 22.4 17.6 17.7 17.9 0.85", "Zn 68 (4 O) 2.55 24.4 16.6 16.8 16.6 0.43", "O 148 (InGa2) 2.81 5.00 4.29 3.85 4.50 0.38", "O 124 (Ga2Zn) 2.83 5.57 5.09 4.61 5.34 0.82", "O 97 (Ga2Zn, was InGa2Zn) 2.85 -2.24 4.56 4.20 4.76 0.69", "O 141 (Ga2Zn, was InGa2Zn) 3.10 -2.98 -5.55 -5.31 -5.74 0.58", "Ga 28 (4 O, was 5 O) 3.41 -12.9 -20.1 -20.1 -21.0 0.17", "O 130 (In2GaZn, was InGaZn) 3.44 4.08 -1.92 -1.78 -2.10 0.61", "O 100 (InZn3) 3.47 -2.39 -2.80 -2.55 -3.00 0.32", "O 154 (InZn3) 3.56 -3.15 -2.78 -2.55 -3.04 0.49", "Zn 66 (5 O) 3.66 -15.3 -13.6 -14.0 -13.7 0.31", "O 114 (In2Ga) 3.66 5.37 4.21 3.93 4.38 0.61", "Ga 26 (4 O) 3.67 -11.4 -10.3 -10.2 -10.8 0.47", "Ga 22 (5 O) 3.72 -16.9 -19.3 -19.4 -20.0 0.52", "O 87 (Ga3) 3.77 6.22 5.85 5.48 6.07 0.20", "O 136 (In3Zn) 3.79 2.53 2.50 2.32 2.56 0.86", "Zn 70 (4 O) 3.80 18.6 -27.1 -27.5 -28.1 0.63", "O 88 (Ga2Zn2) 3.81 -2.87 3.01 2.86 3.12 0.66", "In 7 (5 O) 3.91 -180 184 180 196 0.93"]}, "run_times": ["r²SCAN ground state, with core levels and field gradients, in VASP, 2 runs (168 to 169 atoms): 653 to 820 s each on 16 vCPUs (Intel Xeon).", "LAK ground state, with core levels and field gradients, in VASP (169 atoms): 897 s on 16 vCPUs (Intel Xeon).", "HSE06 ground state, with core levels and field gradients, in VASP (169 atoms): 2,474 s on 16 vCPUs (AMD EPYC)."]}